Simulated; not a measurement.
{"formula": "TiH2Cl3", "space_group": "P6_3/mmc", "property": "effective masses", "method": {"name": "r²SCAN+U+rVV10 without spin–orbit coupling or phonons, as the bare bands' conductivity masses, averaged over each edge's carriers at 300 K", "program": "The DFT code and BoltzTraP2 26.3.1"}, "notes": ["A carrier's mass is the harmonic mean over directions.", "The distance to the next band is the least at one k-point, among the states within 0.1 eV of the edge.", "The masses are averaged over magnetic domains.", "The moments are held in their order, which a real crystal may have lost at 300 K. Another order, even of nearly the same energy, can halve or double a heavy mass.", "Values are capped at 50 mₑ. A heavier mass is only rough, and the interpolation's noise can make it far too light.", "These masses can depend strongly on the U, and with the same U two codes differed by a quarter in one of our tests. Real carriers in such a crystal may hop as small polarons, which are left out.", "The remaining notes are on the crystal's structure and ground state.", "In our tests on five chlorides and bromides, the gap in r²SCAN with a U was up to 1.5 eV too narrow.", "r²SCAN+U+rVV10 can choose the wrong magnetic order, or give one to a crystal that really has none.", "A U can give moments to a compound with one d electron that really has none, as it does the metal SrVO₃, and VO₂, whose ions really pair."], "caution": "Some of these results are doubtful; see the notes after them.", "values": {"electron_mass_mₑ": 12, "electron_masses_by_direction_mₑ": {"in the ab plane": "over 50", "along c": 4.3}, "electron_density_of_states_mass_mₑ": 19, "effective_density_of_conduction_states_at_300_K_per_cm3": 2.2e+21, "distance_to_the_next_conduction_band_of_its_spin_eV": 0.0, "hole_mass_mₑ": 2.5, "hole_masses_by_direction_mₑ": {"in the ab plane": 12, "along c": 0.96}, "hole_density_of_states_mass_mₑ": 5.9, "effective_density_of_valence_states_at_300_K_per_cm3": 3.6e+20, "distance_to_the_next_valence_band_of_its_spin_eV": 0.0}, "structure": {"cell": {"a": 6.969, "c": 5.879}, "sites": [["Ti", "2a", 0, 0, 0], ["H", "4f", "1/3", "2/3", 0.1867], ["Cl", "6h", 0.8403, 0.6806, 0.25]], "relaxed_in": "r²SCAN+U+rVV10 (U = 1.4 eV on Ti)", "starting_structure": "a calculated one from the Alexandria database"}, "ground_state": {"method": "r²SCAN+U+rVV10", "program": "dft", "energy_above_hull_meV_per_atom": 28, "magnetic_order": "antiferromagnetic"}, "notes_on_the_results": {"notes": ["Electrons: 70 mₑ in the ab plane and 4.32 along c, with a harmonic mean of 11.5. Their density-of-states mass, with all bands and valleys, is 19.5 mₑ. Two bands of one spin meet at the edge, to within 5 meV.", "Two bands of one spin meet at the valence top, to within 5 meV.", "The magnetic cell is twice as large as the crystal's primitive cell. That folds the bands, so the next band can be the same one, brought from another wavevector."], "on_the_method": {"known_error": "We have no test on magnets or on bands as narrow as its electrons', whose masses depend strongly on the functional and the U, and whose real carriers often hop as small polarons."}}, "run_times": {"this_property": ["r²SCAN+U+rVV10 single point with band energies, 6 runs (24 atoms, 80 k-points, spin-polarised): from 14 s (bands at 28 k-points) to 68 s (bands at 320 k-points) on 16 vCPUs (AMD EPYC), summing to 3.5 min.", "BoltzTraP2, band interpolation and Boltzmann transport (24 atoms, 12 bands, 347 irreducible k-points): 5 s on 4 vCPUs (AMD EPYC).", "Together these used 56 vCPU-minutes."]}}